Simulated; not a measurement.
{"formula": "CoSnS", "space_group": "P2_1/c", "property": "orbital make-up of the electronic states", "method": {"name": "r²SCAN, with Löwdin's projections of the states", "program": "our DFT code", "known_error": "In our tests on 61 crystals, our DFT code and VASP agreed within 0.05 eV on a centre and 1 point on a share nine times in ten, but another choice of orbitals often changes a share by 10 to 60% of itself, and typically moves a centre by 0.1 eV, or by 0.3 for an early metal's d and 0.7 for a metal's p."}, "notes": ["Our DFT code projects the states on free atoms' orbitals, made orthogonal by Löwdin's method, and our own script averages over energy, so counts and shares are approximate.", "A shell's centre is the mean energy of the middle 80% of its filled states, over all its element's atoms, and its marks are the means around their 10% and 90% points. Its count includes its share of the bonds, so a formally empty shell has one too.", "Energies are from the valence-band top, and states are counted down to −12 eV, or −17 for Sn 5s, Sn 5p and S 3p. A shell may have gaps between its marks, so its centre is a mean and needn't be a level. Weight in a distant band can pull a mark far out, and the centre too.", "The shares of the highest filled and the lowest empty state are means over any states that are degenerate with them. Those within 0.3 eV can differ, since a flatter band nearby can outweigh that state.", "The rest of the states lies in shells that aren't named, such as most elements' outer s, or in no orbital, as between the atoms. Most metals' empty p shells aren't projected on, so their neighbours' counts and shares take in part of that weight.", "These states are calculated without spin–orbit coupling, which would split Sn 5p.", "The remaining notes are on the crystal's structure and ground state.", "r²SCAN puts the magnetic metals Cr, Fe and Co too low in energy beside many of their compounds, so this crystal's energy above the hull may be too high."], "caution": "The crystal's structure or ground state is in some doubt; see the notes after the results.", "values": {"filled_shells": {"Co 3d": {"electrons_per_atom": 7.9, "centre_eV": -1.87, "lower_mark_eV": -4.4, "upper_mark_eV": -0.8}, "Sn 5s": {"electrons_per_atom": 1.5, "centre_eV": -7.09, "lower_mark_eV": -9.8, "upper_mark_eV": -3.1}, "Sn 5p": {"electrons_per_atom": 2.4, "centre_eV": -3.62, "lower_mark_eV": null, "upper_mark_eV": -0.8}, "S 3p": {"electrons_per_atom": 4.5, "centre_eV": -4.83, "lower_mark_eV": -7.4, "upper_mark_eV": -1.8}}, "shares_within_0.3_eV_of_the_valence_band_top_percent": {"Co 3d": 46, "S 3p": 27, "Sn 5p": 20, "Sn 5s": 1, "the rest": 7}, "shares_within_0.3_eV_of_the_conduction_band_bottom_percent": {"Co 3d": 69, "S 3p": 21, "Sn 5p": 6, "Sn 5s": 3, "the rest": 2}, "shares_of_the_highest_filled_state_percent": {"Co 3d": 35, "S 3p": 28, "Sn 5p": 28, "the rest": 8}, "shares_of_the_lowest_empty_state_percent": {"Co 3d": 79, "S 3p": 12, "Sn 5p": 5, "Sn 5s": 2, "the rest": 3}}, "structure": {"cell": {"a": 6.027, "b": 5.924, "c": 6.02, "beta": 112.75}, "sites": [["Co", "4e", 0.1923, 0.0201, 0.192], ["Sn", "4e", 0.3534, 0.6351, 0.1282], ["S", "4e", 0.1436, 0.1373, 0.8278]], "relaxed_in": "r²SCAN", "starting_structure": "a guess, made by putting other elements into another crystal's structure, and relaxing or resizing it with learned potentials"}, "ground_state": {"method": "r²SCAN", "program": "our DFT code", "energy_above_hull_meV_per_atom": 4, "magnetic_order": "none"}, "notes_on_the_results": {"notes": ["Part of Sn 5p lies far down, among the s bands, which pull its lower mark down to −10.0 eV, so that isn't given as a value.", "The remaining notes are on the crystal's structure and ground state.", "An estimate puts this formula's other structure higher. It rests on a stored DFT result in our DFT code's r²SCAN+rVV10, shifted by a fit to the scale of our DFT code's r²SCAN. Only the shift depends on a structure that a learned potential relaxed.", "In r²SCAN, a gap as narrow as this crystal's is often half the real one, or less."]}, "run_times": {"this_property": ["Our DFT code, r²SCAN single point with density of states (12 atoms, 180 k-points, 10×10×10 k-mesh for the density of states): 31 s on 16 vCPUs (AMD EPYC)."]}}